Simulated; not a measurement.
{"defect": "a dangling bond on Si, backed by two Si and one O", "passivant": "As in place of the Si", "place": "0.6 Å into the Si from interface 2, the lower (001) face of Si under HfO₂", "stack": "HfO₂ on Si(001)", "series": ["one dangling bond's passivants (at H122, a dangling bond on Si, backed by two Si and one O) in a stack of HfO₂ on Si(001), by the passivant", "As in place of the Si on the dangling bonds in a stack of HfO₂ on Si(001)"], "model": "The clean cell has 237 atoms and is 10.9 × 10.9 Å in the plane. It repeats 17 Å of Si and 14 Å of amorphous HfO₂, with no vacuum. The cell is a periodic stack of 17 Å of Si(001), at its own r²SCAN lattice in the plane, and 14 Å of amorphous HfO₂, of about 10.0 g/cm³. The channel's two faces have 24 Si–O and 4 Si–H bonds, and 2 Si–Si between their own atoms. The film has just enough oxygen to close every shell. The learned potentials NEP89 and PET-MAD melted the film and cooled it over about 160 ps, with restraints that kept the faces' chosen bonds, the layers and a small dipole, and kept it from crystallising. It was chosen from several such quenches for a clean gap and a weak field in the channel, in r²SCAN. r²SCAN made and undid 24 defects in it, to let it settle, and relaxed its atoms and its period. A real interface has many local structures, and this is only one model.", "method": "Plane-wave PAW DFT in our DFT code, with waves that fade out about a cutoff of 510 eV and end at 561, the one k-point (¼, ¼, ¼) and 0.01 eV of Gaussian smearing. The meta-GGA r²SCAN and the screened hybrid HSE06 each relaxed all the atoms, at a fixed lattice. The learned potential PET-MAD, which knows no charge, relaxed 11 starts of the bare defect and 14 with the passivant, and proposed their forms. Rough neutral single points, and then the relaxed states' orbitals, suggested which charges could be stable with the Fermi level between about -1.6 and 2.7 eV on HSE06's scale below. No charge past ±4 was tried, nor past ±2 in a cell that differs from the clean one only by an O atom or an added H. r²SCAN relaxed the likeliest forms, and any that were built by rule, with the charge +1, 0 or −1 when bare and +2, +1 or 0 with the passivant. HSE06 relaxed the lowest of them, and further starts. Each charge's lowest state was then solved again with a free spin and a search for lower electronic states. A charge counts only if it stays at the defect, and its periodic images are removed by this study's own solution of Komsa and Pasquarello's model for layered dielectrics. The single points are only of the charges that HSE06 holds. So small a cell can't show a shallow level. A layer's band edges are calculated apart, in the same functional on a k-mesh, and lined up by the potential at its inner atoms. They are the bulk material's, and lack a thin layer's confinement, though a monolayer's are those of the lone sheet. A crystal's have r²SCAN's shift from spin–orbit coupling, which nothing else has, and a glass's lie in the tails of its bands. No energy has vibrations or temperature.", "known_errors": "Against 10 measured activation energies of H₂'s reaction with dangling bonds and of the H's loss, with zero-point terms, HSE06 was 0.35 eV off on average (16% of their size). That missed our marks, but beat predicting no change between like cases. The others' mean misses were: HISS 0.36 eV (17%), r²SCAN 0.39 eV (18%). At the Si and Ge of a channel, its barriers counted from H₂ in the gas were on average 0.33 eV too low (21%), and its energies to free an H atom 0.48 eV too high (18%). Some of the measured barriers count from H₂ dissolved in the oxide, which could move that first error by 0.1 eV (6%) either way. Those are all in Si, SiGe, SiC or SiO₂, and no other material's, passivant's or step's energy was checked. r²SCAN's anharmonic X–H stretches were on average 2.6% from 12 measured ones, some of them on free surfaces. That failed our check, as it did no better between like cases than predicting no change. Against 10 measured levels of dangling bonds at Si and SiC under SiO₂, HSE06 was 0.58 eV off on average (28% of the gap). That failed our check, as it did no better between like cases than predicting no change. On Si its +1/0 levels were on average 0.31 eV too low (28%), and its 0/−1 levels 0.13 eV too high (12%). On SiC those of a C adatom over a second-layer C, which may not be the measured centre, were 2.01 eV too high (62%). Against 46 measured levels of main-group defects in bulk crystals, placed in the middle of such stacks' channels, HSE06 gave a value for 43, and was 0.13 eV off on average (7% of the gap). That missed our marks, but beat predicting no change between like cases. Against 24 measured levels of transition metals placed likewise, HSE06 was 0.18 eV off on average (13% of the gap). That passed our check. Against 9 measured levels in insulators, which are less surely assigned, HSE06 gave a value for 7, and was 0.54 eV off on average (8% of the insulator's calculated gap), mostly too low. That missed our marks, but beat predicting no change between like cases. Against 36 measured valence offsets at insulators, HSE06 was 0.73 eV off on average (36% of their size), mostly too low. That missed our marks, but beat predicting no change between like cases. HSE06's isotropic hyperfine couplings were a median of 22% from 9 measured ones. That missed our marks, but beat predicting no change between like cases. This stack's HSE06 barrier for holes from Si into amorphous HfO₂, as a mean over its interfaces, is 0.20 eV (8%) under the median of 6 laboratories' measurements, which span 0.6 eV. This stack's HSE06 barrier for electrons from the valence edge of Si into amorphous HfO₂, as a mean over its interfaces, is 0.07 eV (2%) under one laboratory's measurement. A 4×4 k-mesh moved r²SCAN's formation energies of seven defects by up to 0.03 eV (about 1%) in a stack on Si that is 12 Å wide, and a Si vacancy's by 0.18 eV (about 5%) in one of 11 Å. The search for forms had one round unless the method says two, and it can miss a lower one, above all in a glass. After one round, a harder search put some charge over 0.1 eV lower in r²SCAN in 18 of 70 random defects, by 0.55 eV on average (19% of those formation energies) and up to 1.3. After two, a third round did so in 8 of 50 others, by 0.47 eV on average (23% of those formation energies) and up to 1.0. A state with fewer than two unpaired electrons had our DFT code's light search for lower electronic states, and its standard one lowered none of 180 such states. In 139 defects, VASP's r²SCAN levels on the same structures differed by 0.02 eV on average (0.8% of the first layer's HSE06 gap). In 73 cases drawn at random, a wider search from another seed found a passivated form over 0.1 eV lower in r²SCAN for 21, by up to 3.44 eV (74% of its binding energy). In 69 cases, VASP's r²SCAN binding energy on the same structures differed by 0.03 eV on average (0.5%).", "notes": ["With the passivant: Other charges were tried only in r²SCAN, which gave none that HSE06 took up. This cell can't show a shallow level."], "conventions": "Edges, levels and orbitals count from each functional's own valence edge of Si, where that layer comes nearest to the bare defect. A built-in field makes that edge vary with depth, which moves any energy that changes the charge. A binding energy is what it takes to remove the passivant, and a reaction energy is negative where passivation gives energy off. A solid element has its r²SCAN structure, with rVV10 for As, a dense k-mesh, and no spin unless it's Cr, Mn, Fe, Co or Ni. An energy at an edge or at mid-gap has the Fermi level there in Si, and each defect in its lowest held charge. Atoms keep their numbers in the clean stack, added ones follow those, and z runs across the layers. Each near atom is at its periodic image nearest the defect, so a bond may cross the cell's edge. An IAO charge is an atom's charge in our DFT code's intrinsic atomic orbitals.", "band_edges_eV": {"HSE06": {"Si": {"valence": 0.0, "conduction": 1.13}, "amorphous HfO₂": {"valence": -2.86, "conduction": 2.69}}, "HISS": {"Si": {"valence": 0.0, "conduction": 1.41}, "amorphous HfO₂": {"valence": -3.22, "conduction": 3.13}}, "TASK": {"Si": {"valence": 0.0, "conduction": 1.0}, "amorphous HfO₂": {"valence": -2.6, "conduction": 2.71}}, "r²SCAN": {"Si": {"valence": 0.0, "conduction": 0.76}, "amorphous HfO₂": {"valence": -2.34, "conduction": 2.11}}, "G₀W₀ from HSE06, in the bulk crystal, on HSE06's scale, with no like correction to the defect's levels": {"known_error": "G₀W₀'s edges aren't shown to be better than the hybrids'. It has no vertex terms or vibrations, its gap of Si is 1.41 eV, or 26% over the 1.12 measured at room temperature, and a start from r²SCAN made seven crystals' gaps 6 to 15% narrower.", "Si": {"valence": -0.55, "conduction": 0.86}}}, "reaction_energy_at_mid-gap_eV": {"exchanging atoms with grey As and Si": {"HSE06": -0.11, "HISS": -0.11, "r²SCAN": -0.05}}, "effect on the gap of Si": {"bare, it has a deep level in the gap; with the passivant, it is neutral across the gap": ["HSE06", "HISS", "r²SCAN"]}, "lowest_held_charges_as_the_Fermi_level_rises_through_that_gap": {"bare": {"HSE06": ["+1", "0", "−1"], "HISS": ["+1", "0", "−1"], "TASK": ["0", "−1"], "r²SCAN": ["+1", "0", "−1"]}, "passivated": {"HSE06": ["0"], "HISS": ["0"], "r²SCAN": ["0"]}}, "charge_transition_levels_eV": {"bare": {"+1/0": {"HSE06": 0.32, "HISS": 0.46, "TASK": -0.09, "r²SCAN": 0.01}, "0/−1": {"HSE06": 1.0, "HISS": 1.34, "TASK": 0.87, "r²SCAN": 0.75}}, "passivated": "No deep level was found."}, "agreement_of_the_functionals": {"all_give_the_reaction_with_the_elements_one_sign": true, "all_give_one_effect_on_the_gap": true}, "bare_at_mid-gap_in_HSE06": [{"charge": "0", "net_spin_moment_mu_B": 1, "atoms": [{"atom": "Si4", "bonds_angstrom": {"O117": 1.636, "Si11": 2.323, "Si12": 2.33}, "bond_angles_degrees": [101.0, 104.2, 115.9], "iao_charge": 0.52, "iao_charge_in_the_clean_stack": 0.69}], "largest_move_of_a_host_atom_angstrom": {"within 5 Å": 0.06, "beyond": 0.01}, "hirshfeld_spins": {"Si4": 0.55}, "hyperfine_couplings_MHz": [{"atom": "Si4", "isotope": "Si-29", "isotropic": -408.9, "principal_values": [-537.4, -345.9, -343.3]}, {"atom": "Si12", "isotope": "Si-29", "isotropic": -38.5, "principal_values": [-53.7, -31.8, -29.9]}, {"atom": "Si11", "isotope": "Si-29", "isotropic": -38.4, "principal_values": [-53.7, -31.7, -29.9]}, {"atom": "O117", "isotope": "O-17", "isotropic": -21.1, "principal_values": [-36.6, -13.8, -13.1]}], "localised_orbitals": [{"eV": -0.18, "spin": "up", "filling": 1.0, "share_on_the_near_atoms": 0.75, "largest_shares": {"Si4": 0.38, "Si11": 0.08, "Si12": 0.07}}, {"eV": 1.48, "spin": "down", "filling": 0.0, "share_on_the_near_atoms": 0.54, "largest_shares": {"Si4": 0.26, "Si12": 0.06, "Si11": 0.05}}], "included_correction_for_periodic_images_eV": 0.0}], "passivated_in_HSE06": [{"charge": "0", "net_spin_moment_mu_B": 0, "atoms": [{"atom": "As238", "bonds_angstrom": {"O117": 1.795, "Si11": 2.389, "Si12": 2.393}, "bond_angles_degrees": [92.3, 97.4, 106.3], "iao_charge": 0.38}], "new_bonds_angstrom": {"Si11–As238": 2.39, "Si12–As238": 2.39, "O117–As238": 1.8}, "largest_move_of_a_host_atom_angstrom": {"within 5 Å": 0.06, "beyond": 0.02}, "included_correction_for_periodic_images_eV": 0.0, "near_atoms_angstrom": {"As238": [0.0, 0.0, 0.0], "O117": [-1.17, 1.32, -0.35], "Si11": [-1.39, -1.26, 1.47], "Si12": [1.33, 1.42, 1.39], "O202": [-0.51, 0.93, -3.16], "Si1": [-2.36, 2.4, -0.1], "O181": [2.22, 0.91, -2.89], "O134": [-0.93, -2.17, -2.95], "Si20": [0.04, -2.6, 2.77], "Si3": [-2.56, -2.85, 0.16], "Si5": [2.79, 2.64, -0.06], "Si23": [2.72, 0.06, 2.73], "Si19": [-2.82, 0.11, 2.7], "Si18": [-0.02, 2.84, 2.68], "Hf179": [0.2, -0.87, -4.01], "O118": [-1.36, -3.91, -0.19], "Hf211": [0.97, 2.4, -3.33]}}], "charges_tried_and_not_held_with_the_passivant": {"r²SCAN": {"+2": "a hole lay in the stack's own filled states, wholly or in part", "+1": "a hole lay in the stack's own filled states, wholly or in part"}}, "run_times": ["r²SCAN relaxation in our DFT code, 7 runs (236 to 237 atoms): 120 to 297 s each on 16 vCPUs (AMD EPYC).", "search of the defect's forms with the learned potential PET-MAD, 2 runs (236 atoms): 156 to 157 s each on 16 vCPUs (Intel Xeon).", "r²SCAN single point with a search for lower states in our DFT code, 4 runs (236 to 237 atoms): 227 to 623 s each on 16 vCPUs (AMD EPYC).", "r²SCAN rough single points on the proposed forms in our DFT code, 2 runs (236 atoms): 83 to 195 s each on 16 vCPUs (AMD EPYC, AMD EPYC 9755).", "HSE06 relaxation in our DFT code (237 atoms): 712 s on 16 vCPUs (AMD EPYC).", "HSE06 single point with a search for lower states in our DFT code, 4 runs (236 to 237 atoms): 1,135 to 1,194 s each on 32 vCPUs (AMD EPYC).", "HSE06 relaxation in our DFT code, 3 runs (236 atoms): 22 to 42 s each on one H200.", "HISS single point with a search for lower states in our DFT code, 2 runs (236 atoms): 89 to 90 s each on one H200.", "HISS single point with a search for lower states in our DFT code (237 atoms): 1,365 s on 32 vCPUs (AMD EPYC).", "HISS single point with a search for lower states in our DFT code, 2 runs (236 atoms): 80 to 85 s each on one H100.", "TASK single point with a search for lower states in our DFT code, 4 runs (236 to 237 atoms): 240 to 527 s each on 16 vCPUs (AMD EPYC).", "r²SCAN relaxation in our DFT code, 3 runs (236 atoms): 13 to 23 s each on one H100.", "r²SCAN single point with a search for lower states in our DFT code (236 atoms): 17 s on one H100.", "HSE06 relaxation in our DFT code (236 atoms): 21 s on one H100.", "HSE06 single point with a search for lower states in our DFT code (236 atoms): 62 s on one H100."]}